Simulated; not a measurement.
{"formula": "Cu3Au", "space_group": "Pm-3m", "property": "relaxed structure and ground state", "method": {"name": "LDA", "program": "dft", "in_general": "The crystal is relaxed with density functional theory in a plane-wave PAW code, using LDA, the local density approximation, with spin. DFT starts from a learned potential's guess (PET-MAD or PET-OMat) where that lies near the starting structure, and from the starting structure too where the guess goes far. A few collinear magnetic orders are tried wherever a moment survives, and the relaxation keeps the starting symmetry unless such an order lowers it. All this is at 0 K, for perfectly ordered crystals, without zero-point energy, spin–orbit coupling, a Hubbard U or long-range dispersion forces.", "caveats": ["Its PAW files were made for PBE, and in tests two programs' LDA formation energies typically differed by 0.01 eV per atom, and by 0.02 in oxides."]}, "values": {"volume_Å3_per_atom": 12.37, "density_g_per_cm3": 13.01, "formation_energy_eV_per_atom": -0.042, "band_gap_eV": 0.0, "magnetic_order": "none"}, "structure": {"cell": {"a": 3.671}, "sites": [["Cu", "3c", 0, 0.5, 0.5], ["Au", "1a", 0, 0, 0]], "relaxed_in": "LDA", "starting_structure": "a measured one from the Crystallography Open Database", "before_relaxation": {"space_group": "Pm-3m", "cell": {"a": 3.74}, "sites": [["Cu", "3c", 0, 0.5, 0.5], ["Au", "1a", 0, 0, 0]]}}, "measured": ["Measured at an unlisted temperature: a = 3.740 Å (Crystal Structures, page 89, 1973; COD 9013496). The relaxed volume is 5.4% smaller."], "notes_on_the_results": {"notes": ["Relaxed Cu₃Au: space group Pm-3m, 4 atoms in the primitive cell, 12.37 Å³ per atom, 13.01 g/cm³", "Neighbours: Cu has 8 Cu at 2.60 Å and 4 Au at 2.60 Å [cuboctahedron]. Au has 12 Cu at 2.60 Å [cuboctahedron]. The shortest Au–Au distance is 3.67 Å.", "Formation energy: −0.042 eV per atom, from fcc Cu (space group Fm-3m) and fcc Au (space group Fm-3m).", "Magnetism: no moments. No lower state came from starting with parallel spins.", "Band gap (LDA): none, so it is a metal. The density of states at the Fermi level, averaged over about 0.1 eV, is 0.26 per eV per atom."]}, "run_times": {"this_calculation": ["LDA single point, 4 runs (4 atoms): from 1 s (686 k-points, light settings) to 7 s (686 k-points, spin-polarised, light settings) on 4 vCPUs, summing to 14 s.", "LDA relaxation, 2 runs (4 atoms): 6 s (4,394 k-points, 2 steps) and 9 s (686 k-points, 4 steps) on 4 vCPUs (AMD EPYC).", "LDA single point with band energies (4 atoms, 864 k-points, bands at 176 k-points): 3 s on 4 vCPUs (AMD EPYC).", "Together these used 2.1 vCPU-minutes."]}}